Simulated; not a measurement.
{"formula": "ZrNb2Si", "space_group": "Cmcm", "property": "plasma frequency and Fermi velocity", "method": {"name": "r²SCAN", "program": "The DFT code and BoltzTraP2 26.3.1", "known_error": "In our tests on 28 metals, its plasma frequencies missed the measured ones by 13% in the median and were mostly too high, most of all in the magnets Fe and FeSn, at 1.7 and 2.6 times the measured."}, "notes": ["BoltzTraP2 interpolated the bands from 248 irreducible k-points. The sums over the Fermi surface are at 300 K, without spin–orbit coupling. The plasma frequency is Drude's, unscreened. All electrons are taken to have one mean free path λ, which isn't calculated. Correlations that make electrons heavier are left out."], "values": {"plasma_frequency_eV": 3.06, "rms_fermi_velocity_1e5_m_per_s": 2.95, "resistivity_times_mean_free_path_1e-16_ohm_m2": 17.0, "lowest_plasma_frequency_eV": 2.61, "highest_plasma_frequency_eV": 3.29, "resistivity_times_mean_free_path_along_best_axis_1e-16_ohm_m2": 14.5, "resistivity_times_mean_free_path_along_worst_axis_1e-16_ohm_m2": 22.3}, "structure": {"cell": {"a": 3.595, "b": 10.053, "c": 8.13}, "sites": [["Zr", "4c", 0, 0.047, 0.25], ["Nb", "8f", 0, 0.3549, 0.0495], ["Si", "4c", 0, 0.7601, 0.25]], "relaxed_in": "r²SCAN", "starting_structure": "a calculated one from the Alexandria database"}, "ground_state": {"method": "r²SCAN", "program": "dft", "energy_above_hull_meV_per_atom": 96, "magnetic_order": "none"}, "notes_on_the_results": {"notes": ["The plasma frequency is 3.29 eV along a, 3.24 along c and 2.61 along b, with a root mean square of 3.06. On their own k-mesh, these sums have 0.76 states per eV and atom at the Fermi level.", "The resistivity times λ is 14.5 × 10⁻¹⁶ Ω m² along a, 16.0 along c and 22.3 along b, with a harmonic mean of 17.0."]}, "run_times": {"this_property": ["r²SCAN single point with band energies (8 atoms, 288 k-points, bands at 120 k-points): 31 s on 4 vCPUs (Intel Xeon).", "r²SCAN single point with band energies, 2 runs (8 atoms, 288 k-points): 11 s (bands at 248 k-points) and 17 s (bands at 320 k-points) on 16 vCPUs (Intel Xeon).", "BoltzTraP2, band interpolation and Boltzmann transport, 2 runs (8 atoms, 8 bands): 3 s (120 irreducible k-points) and 3 s (248 irreducible k-points) on 4 vCPUs (AMD EPYC).", "Together these used 9.9 vCPU-minutes."]}}